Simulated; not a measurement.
{"material": "amorphous SiO₂/largely crystalline HfO₂ with an oxide layer of 50% Cs and 50% Te", "family": "dipole layers between amorphous silica and largely crystalline hafnia", "design": {"dopant": "Te", "codopant": "Cs", "share": 50}, "added_cations_1e14_per_cm2": {"Cs": 3.63, "Te": 3.63}, "method": "Learned potentials made this structure. NEP89 quenched the two films, and PET-MAD relaxed them, and then, with every mass set to 25 u, melted the middle of the stack at 5000 K, held it at 3200 K for 4.5 ps, cooled it to 1400 K in 9 ps and then to 100 K, and relaxed it. r²SCAN at 500 eV (PAW, Γ point, dipole correction) then relaxed it for up to 12 steps, towards 0.12 eV/Å. Atoms tagged 0 stayed where the potentials put them, and those tagged 2 moved as one body. The undoped stacks' and crystalline oxides' values were calculated beforehand in the DFT code, with the same PAW files. A threshold shift is the vacuum step of a blank, which is the same stack with a layer of HfO₂, less this stack's.", "check_against_measurements": "This method missed its check: for six elements, differences between mean shifts were 0.32 V off, where 0.25 was allowed and predicting no change gives 0.44. That supports a large change's direction, and not its size. The other quantities are unchecked. No measured shift was compared for Cs. No measured shift was compared for Te.", "limits": "There is no silicon channel, gate metal or fixed charge, and the layer was put at the interface by hand. The potentials have no explicit long-range electrostatics. PET-MAD's energies favour large dipoles more than r²SCAN's do, so it probably exaggerates differences between layers. The slab's free faces can set its gap. The melt's height is fixed by an assumed volume for each oxide, which the added thickness mostly repeats.", "note": "This is one small glass. Its step scatters from glass to glass by 0.6 to 1.2 V, depending on the layer, so only the mean of many is a prediction. A state's shares are as the DFT code divides it among the atoms, and another division would give other shares.", "zero_of_the_shifts": "The blank only adds HfO₂ to HfO₂, which should shift nothing, yet its vacuum step lies 0.26 ± 0.05 V from that of the stack with no layer, for an unknown cause. So the zero of these shifts is unsure by about that much, and those from the blank were mostly more negative than the measured ones.", "threshold_shift_of_all_cells_V": {"mean": -1.445, "standard_error": 0.093, "cells": 127, "mean_from_the_stack_with_no_layer": -1.183}, "r2SCAN": {"vacuum_step_hafnia_less_silica_eV": 1.086, "slab_gap_eV": 2.377, "highest_filled_state_shares": {"Si": 0.0, "O": 0.75, "Hf": 0.02, "Te": 0.21, "Cs": 0.02}, "lowest_empty_state_shares": {"Si": 0.29, "O": 0.69, "Hf": 0.0, "Te": 0.01, "Cs": 0.01}, "threshold_shift_V": -3.003, "largest_force_left_eV_per_angstrom": 1.169, "dopants": {"Cs": {"effective_coordination_number": 5.07, "oxygen_bond_angstrom": 3.041, "share_of_its_oxygens_on_Si": 0.17, "share_of_its_oxygens_on_Hf": 0.67}, "Te": {"effective_coordination_number": 3.13, "oxygen_bond_angstrom": 1.912, "share_of_its_oxygens_on_Si": 0.0, "share_of_its_oxygens_on_Hf": 0.77}}, "Si_O_Si_bridges": 48, "oxygens_on_one_Si": 0, "O_O_bonds": 0}, "structure_from_the_learned_potentials": {"cell_angstrom": [10.5, 10.5, 30.0], "elements": "Si Si O O Si O Si O O O O O Si O O O Si O O O O Si O O Si O O O O O Si O O O O O O Si O O Si O O O Si O O O O O O Si O Si O O O Si O Si Si O Si Si Si Si Si O Si O Si O O O O Hf O Hf O O Hf O O Hf Hf Hf O Hf Hf O Hf O O O O O O O O Hf Hf O O O Hf Hf O Hf O O O O O Hf O O Hf Hf O O O Hf O O O O O Hf O O O Hf Hf O O O O Hf Hf Hf O O O O O O O Te O Te O O O O O Cs Te Cs Cs O Te Cs", "tags": "111011001010100101001111001110011000111011100111001000000111101000000110222122221111121121111222212122212212221121122211112111211122212211212121111111111111111111", "positions_angstrom": [[9.698, 7.311, 11.55], [9.844, 4.367, 11.204], [9.497, 7.511, 9.954], [8.092, 8.083, 7.617], [0.19, 2.76, 8.916], [8.295, 7.663, 12.351], [3.524, 4.917, 7.642], [3.116, 3.634, 6.698], [1.788, 9.545, 10.094], [4.098, 6.416, 5.151], [4.136, 3.302, 11.29], [0.769, 2.7, 5.721], [1.45, 9.399, 11.67], [2.774, 8.664, 6.12], [2.64, 6.227, 7.283], [7.649, 1.404, 9.579], [5.498, 5.743, 5.783], [0.174, 4.123, 9.836], [1.29, 6.825, 5.195], [4.812, 10.078, 5.715], [4.186, 8.534, 10.137], [4.304, 4.768, 10.512], [10.25, 5.798, 11.893], [3.716, 0.643, 10.673], [6.309, 0.128, 5.909], [5.06, 5.32, 7.289], [5.491, 8.071, 12.364], [3.932, 6.141, 11.376], [3.341, 4.675, 9.231], [6.863, 2.955, 7.352], [2.055, 2.389, 6.678], [5.195, 2.081, 9.148], [0.89, 0.404, 12.174], [10.346, 6.828, 7.536], [1.585, 2.335, 8.236], [8.13, 5.674, 8.63], [10.192, 3.021, 12.13], [7.394, 0.686, 11.013], [6.046, 1.425, 11.61], [6.619, 6.899, 5.727], [10.222, 1.441, 11.57], [10.382, 1.551, 9.968], [6.822, 6.951, 10.433], [3.594, 10.123, 8.15], [2.75, 7.057, 5.89], [8.231, 4.562, 10.981], [5.846, 4.693, 10.011], [7.104, 9.592, 10.934], [6.418, 1.572, 5.15], [9.166, 7.465, 5.295], [5.385, 6.126, 15.402], [3.431, 10.082, 6.543], [10.021, 4.987, 5.784], [7.791, 7.989, 6.009], [2.642, 0.963, 6.18], [6.151, 4.342, 5.175], [6.517, 0.387, 7.494], [4.07, 7.781, 11.575], [0.275, 8.381, 12.08], [3.346, 9.865, 9.69], [4.757, 1.899, 10.688], [9.66, 3.036, 7.705], [7.26, 5.447, 9.981], [9.029, 7.041, 8.456], [10.364, 6.546, 5.925], [6.956, 3.012, 5.719], [6.589, 1.735, 8.379], [8.534, 3.008, 5.322], [9.867, 3.431, 6.13], [8.739, 0.859, 11.915], [6.923, 8.107, 11.546], [7.341, 9.453, 5.456], [5.966, 7.383, 24.844], [8.359, 9.132, 22.837], [3.159, 0.382, 24.792], [0.687, 5.509, 17.077], [5.637, 2.133, 23.033], [9.776, 0.379, 23.322], [5.966, 0.384, 24.845], [3.109, 9.134, 22.835], [1.401, 2.376, 17.524], [4.639, 6.899, 17.901], [2.351, 8.953, 18.957], [1.374, 2.019, 21.02], [9.463, 3.935, 19.389], [7.11, 9.132, 24.422], [9.993, 7.413, 21.105], [6.415, 2.028, 21.019], [4.524, 7.383, 23.318], [5.459, 1.947, 19.114], [0.987, 9.167, 20.648], [7.448, 8.116, 19.875], [2.315, 0.589, 17.268], [5.637, 5.632, 23.032], [3.108, 2.134, 22.835], [0.717, 0.38, 24.848], [3.108, 5.636, 22.836], [5.126, 3.639, 21.066], [8.407, 3.884, 24.796], [3.904, 3.799, 19.482], [1.862, 5.63, 24.423], [5.966, 3.884, 24.846], [0.387, 9.132, 23.035], [4.921, 4.22, 17.666], [7.111, 5.632, 24.423], [1.862, 2.131, 24.422], [0.175, 1.98, 19.23], [7.111, 2.132, 24.423], [0.716, 3.881, 24.85], [3.157, 3.883, 24.791], [8.204, 5.463, 19.553], [2.357, 3.757, 20.996], [8.358, 2.134, 22.838], [3.709, 7.554, 19.584], [10.266, 0.458, 21.266], [3.158, 7.383, 24.794], [9.774, 7.38, 23.323], [4.525, 3.884, 23.318], [2.329, 4.075, 17.593], [8.03, 2.575, 19.775], [0.44, 5.557, 19.21], [1.457, 5.551, 21.006], [0.386, 5.631, 23.036], [5.042, 0.494, 21.259], [10.138, 3.707, 17.43], [10.144, 9.476, 19.148], [0.386, 2.131, 23.038], [3.447, 0.191, 18.857], [10.344, 3.86, 21.197], [2.769, 2.135, 19.216], [0.718, 7.381, 24.847], [1.863, 9.13, 24.422], [9.774, 3.88, 23.324], [4.944, 9.307, 19.223], [8.407, 7.383, 24.797], [8.408, 0.381, 24.795], [2.274, 0.249, 20.675], [6.105, 9.197, 20.881], [4.526, 0.384, 23.32], [9.056, 0.601, 19.555], [5.637, 9.134, 23.032], [0.638, 4.969, 15.002], [8.358, 5.635, 22.838], [4.882, 7.573, 21.197], [7.85, 0.577, 17.829], [9.772, 6.725, 16.752], [1.414, 2.3, 15.397], [9.024, 7.191, 19.403], [7.492, 0.248, 20.709], [6.423, 1.803, 17.463], [2.822, 8.647, 12.322], [2.05, 7.477, 20.972], [3.521, 4.251, 15.103], [5.121, 0.601, 16.913], [2.44, 6.51, 16.492], [8.072, 5.029, 14.927], [1.867, 3.773, 14.303], [0.628, 9.098, 16.021], [3.829, 0.574, 14.363], [3.162, 5.625, 19.702], [4.118, 5.601, 16.6], [6.769, 8.427, 16.76]]}, "structure_after_r2SCAN": {"cell_angstrom": [10.5, 10.5, 30.0], "elements": "Si Si O O Si O Si O O O O O Si O O O Si O O O O Si O O Si O O O O O Si O O O O O O Si O O Si O O O Si O O O O O O Si O Si O O O Si O Si Si O Si Si Si Si Si O Si O Si O O O O Hf O Hf O O Hf O O Hf Hf Hf O Hf Hf O Hf O O O O O O O O Hf Hf O O O Hf Hf O Hf O O O O O Hf O O Hf Hf O O O Hf O O O O O Hf O O O Hf Hf O O O O Hf Hf Hf O O O O O O O Te O Te O O O O O Cs Te Cs Cs O Te Cs", "tags": "111011001010100101001111001110011000111011100111001000000111101000000110222122221111121121111222212122212212221121122211112111211122212211212121111111111111111111", "positions_angstrom": [[9.717, 7.326, 11.535], [9.879, 4.371, 11.217], [9.522, 7.508, 9.93], [8.092, 8.083, 7.617], [0.193, 2.77, 8.926], [8.333, 7.67, 12.337], [3.524, 4.917, 7.642], [3.116, 3.634, 6.698], [1.784, 9.567, 10.081], [4.098, 6.416, 5.151], [4.121, 3.284, 11.229], [0.769, 2.7, 5.721], [1.471, 9.414, 11.672], [2.774, 8.664, 6.12], [2.64, 6.227, 7.283], [7.664, 1.382, 9.548], [5.498, 5.743, 5.783], [0.189, 4.139, 9.822], [1.29, 6.825, 5.195], [4.812, 10.078, 5.715], [4.185, 8.518, 10.098], [4.314, 4.77, 10.524], [10.272, 5.813, 11.879], [3.736, 0.634, 10.642], [6.309, 0.128, 5.909], [5.06, 5.32, 7.289], [5.489, 8.059, 12.328], [3.913, 6.154, 11.328], [3.363, 4.673, 9.217], [6.863, 2.955, 7.352], [2.055, 2.389, 6.678], [5.195, 2.076, 9.12], [0.891, 0.413, 12.151], [10.346, 6.828, 7.536], [1.585, 2.335, 8.236], [8.13, 5.674, 8.63], [10.257, 3.034, 12.115], [7.414, 0.679, 10.999], [6.07, 1.441, 11.56], [6.619, 6.899, 5.727], [10.247, 1.461, 11.575], [10.381, 1.562, 9.962], [6.866, 6.954, 10.441], [3.594, 10.123, 8.15], [2.75, 7.057, 5.89], [8.271, 4.544, 10.952], [5.858, 4.702, 10.015], [7.132, 9.586, 10.946], [6.418, 1.572, 5.15], [9.166, 7.465, 5.295], [6.879, 8.177, 15.304], [3.431, 10.082, 6.543], [10.021, 4.987, 5.784], [7.791, 7.989, 6.009], [2.642, 0.963, 6.18], [6.151, 4.342, 5.175], [6.517, 0.387, 7.494], [4.074, 7.791, 11.56], [0.286, 8.401, 12.034], [3.344, 9.853, 9.696], [4.76, 1.893, 10.67], [9.66, 3.036, 7.705], [7.277, 5.446, 10.004], [9.029, 7.041, 8.456], [10.364, 6.546, 5.925], [6.956, 3.012, 5.719], [6.589, 1.735, 8.379], [8.534, 3.008, 5.322], [9.867, 3.431, 6.13], [8.748, 0.898, 11.899], [6.937, 8.098, 11.585], [7.341, 9.453, 5.456], [7.842, 8.699, 24.972], [10.234, 10.448, 22.965], [5.034, 1.698, 24.92], [2.496, 6.826, 17.102], [7.513, 3.448, 23.161], [11.651, 1.694, 23.45], [7.841, 1.699, 24.972], [4.985, 10.449, 22.963], [3.128, 3.701, 17.614], [6.458, 8.106, 18.009], [4.213, 10.323, 19.076], [3.212, 3.374, 21.12], [11.277, 5.282, 19.502], [8.986, 10.448, 24.55], [11.84, 8.721, 21.214], [8.276, 3.333, 21.174], [6.4, 8.698, 23.446], [7.32, 3.077, 19.353], [2.835, 10.533, 20.728], [9.302, 9.465, 19.967], [4.173, 1.962, 17.417], [7.513, 6.948, 23.16], [4.984, 3.449, 22.963], [2.592, 1.695, 24.976], [4.984, 6.951, 22.963], [6.989, 4.957, 21.202], [10.282, 5.199, 24.924], [5.794, 5.136, 19.588], [3.738, 6.945, 24.55], [7.841, 5.199, 24.974], [2.262, 10.447, 23.162], [6.87, 5.126, 17.874], [8.987, 6.947, 24.551], [3.737, 3.446, 24.55], [1.984, 3.34, 19.368], [8.986, 3.447, 24.551], [2.592, 5.196, 24.978], [5.033, 5.198, 24.919], [10.019, 6.83, 19.617], [4.189, 5.104, 21.199], [10.234, 3.449, 22.966], [5.531, 8.868, 19.679], [12.135, 1.779, 21.391], [5.034, 8.698, 24.922], [11.65, 8.696, 23.451], [6.401, 5.199, 23.446], [4.069, 5.357, 17.513], [9.84, 3.951, 19.965], [2.273, 6.86, 19.287], [3.281, 6.872, 21.087], [2.262, 6.946, 23.164], [6.884, 1.78, 21.42], [11.854, 5.023, 17.556], [11.971, 10.839, 19.25], [2.261, 3.446, 23.166], [5.32, 1.594, 18.992], [12.172, 5.207, 21.321], [4.591, 3.526, 19.358], [2.594, 8.696, 24.975], [3.738, 10.445, 24.55], [11.65, 5.196, 23.451], [6.785, 10.623, 19.316], [10.283, 8.698, 24.925], [10.283, 1.697, 24.923], [4.135, 1.604, 20.785], [7.932, 10.524, 20.975], [6.401, 1.7, 23.448], [10.832, 1.962, 19.634], [7.512, 10.449, 23.16], [2.342, 6.167, 15.068], [10.234, 6.95, 22.966], [6.713, 8.894, 21.294], [9.64, 2.055, 18.032], [11.514, 8.022, 16.882], [2.697, 3.343, 15.582], [10.876, 8.535, 19.507], [9.35, 1.561, 20.89], [8.143, 3.443, 17.679], [2.828, 8.649, 12.27], [3.896, 8.807, 21.048], [4.642, 4.657, 13.969], [6.946, 2.198, 16.98], [4.085, 8.057, 16.648], [9.585, 6.539, 15.505], [2.815, 4.6, 14.156], [2.3, 10.524, 16.348], [5.399, 1.892, 14.726], [4.96, 6.923, 19.792], [5.861, 7.164, 16.487], [8.52, 10.038, 16.932]]}, "run_times": ["melt and quench of 2 cells with the learned potential PET-MAD, 64 runs (162 atoms): 2,031 to 5,428 s each on 4 vCPUs (AMD EPYC, Intel Xeon).", "r²SCAN relaxation, 127 runs (162 atoms): 138 to 1,164 s each on 16 vCPUs (AMD EPYC, Intel Xeon).", "HSE06 single point, 4 runs (162 atoms): 661 to 1,314 s each on 16 vCPUs (AMD EPYC, Intel Xeon)."]}